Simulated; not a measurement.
{"formula": "RbLiScBr5", "space_group": "C2/c", "property": "spin–orbit splittings at the band edges", "method": {"name": "r²SCAN with spin–orbit coupling", "program": "dft", "known_error": "In our tests on 11 semiconductors with no atom heavier than tellurium, r²SCAN's split-off energies were typically 5% under the measured ones (in Carrier and Wei, arXiv:cond-mat/0403409), while its gaps are usually too narrow, and its spin splittings have had only one test against measurement (Sakano et al., arXiv:1205.3005)."}, "notes": ["The bands, and so the gap, were made self-consistent with spin–orbit coupling, with no atom moved.", "The crystal has an inversion, which with time reversal keeps every level twofold, so no band's spins are split.", "The remaining notes are on the crystal's structure and ground state.", "The gap of a halide in r²SCAN+rVV10 is typically 25 to 35% too narrow, by our tests."], "values": {"r²SCAN_gap_without_the_coupling_eV": 3.33, "r²SCAN_gap_with_the_coupling_eV": 3.25, "valence_top_at": "Γ", "conduction_bottom_at": "Γ", "valence_spin_splitting_meV": 0, "valence_spin_splitting_coefficient_α_eV_Å": 0, "conduction_spin_splitting_meV": 0, "conduction_spin_splitting_coefficient_α_eV_Å": 0}, "structure": {"cell": {"a": 8.838, "b": 12.197, "c": 9.927, "beta": 109.83}, "sites": [["Rb", "4e", 0, 0.3528, 0.25], ["Li", "4e", 0, 0.6866, 0.25], ["Sc", "4a", 0, 0, 0], ["Br", "4e", 0, 0.0753, 0.25], ["Br", "8f", 0.1079, 0.1958, 0.5996], ["Br", "8f", 0.2007, 0.4293, 0.9475]], "relaxed_in": "r²SCAN+rVV10", "starting_structure": "a calculated one from the Alexandria database"}, "ground_state": {"method": "r²SCAN+rVV10", "program": "dft", "energy_above_hull_meV_per_atom": 43, "magnetic_order": "none"}, "notes_on_the_results": {"notes": ["Without the coupling, neither edge is a threefold level that lies clear of the other bands, so no split-off energy is given."]}, "run_times": {"this_property": ["r²SCAN single point (16 atoms, 3×3×3 k-mesh): 10 s on 4 vCPUs (Intel Xeon).", "r²SCAN single point (16 atoms, 96 k-points): 12 s on 16 vCPUs (Intel Xeon).", "r²SCAN single point with band energies (16 atoms, 3×3×3 k-mesh, bands at 55 k-points): 10 s on 16 vCPUs (Intel Xeon).", "r²SCAN single point with band energies (16 atoms, 3×3×3 k-mesh, bands at 16 k-points): 16 s on 4 vCPUs (Intel Xeon).", "r²SCAN+SOC single point with band energies (16 atoms, 3×3×3 k-mesh, with a search for the band edges over many further k-points): 13 s on 16 vCPUs (Intel Xeon).", "Together these used 11 vCPU-minutes."]}}